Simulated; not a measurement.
{"material": "amorphous SiO₂/largely crystalline HfO₂ with an oxide layer of 50% Tm and 50% Zr", "family": "dipole layers between amorphous silica and largely crystalline hafnia", "design": {"dopant": "Tm", "codopant": "Zr", "share": 50}, "added_cations_1e14_per_cm2": {"Tm": 3.63, "Zr": 3.63}, "method": "Learned potentials made this structure. NEP89 quenched the two films, and PET-MAD relaxed them, and then, with every mass set to 25 u, melted the middle of the stack at 5000 K, held it at 3200 K for 4.5 ps, cooled it to 1400 K in 9 ps and then to 100 K, and relaxed it. r²SCAN in our DFT code at 500 eV (PAW, Γ point, dipole correction) then relaxed it for up to 12 steps, towards 0.12 eV/Å. Atoms tagged 0 stayed where the potentials put them, and those tagged 2 moved as one body. The undoped stacks' and crystalline oxides' values were calculated beforehand in our DFT code, with the same PAW files. A threshold shift is the vacuum step of a blank, which is the same stack with a layer of HfO₂, less this stack's. The learned potential is poor for open 4f shells, so it melted Lu in place of Tm, and only the DFT relaxation tells the two apart. There Tm is trivalent, with its 4f electrons held in the core, so their levels are left out of the gap.", "check_against_measurements": "This method missed its check: for six elements, differences between mean shifts were 0.32 V off, where 0.25 was allowed and predicting no change gives 0.44. That supports a large change's direction, and not its size. The other quantities are unchecked. No measured shift was compared for Tm. No measured shift was compared for Zr.", "limits": "There is no silicon channel, gate metal or fixed charge, and the layer was put at the interface by hand. The potentials have no explicit long-range electrostatics. PET-MAD's energies favour large dipoles more than r²SCAN's do, so it probably exaggerates differences between layers. The slab's free faces can set its gap. The melt's height is fixed by an assumed volume for each oxide, which the added thickness mostly repeats.", "note": "This is one small glass. Its step scatters from glass to glass by 0.6 to 1.2 V, depending on the layer, so only the mean of many is a prediction. A state's shares are as our DFT code divides it among the atoms, and another division would give other shares.", "caution": "Some of these results are doubtful; see the notes after them.", "zero_of_the_shifts": "The blank only adds HfO₂ to HfO₂, which should shift nothing, yet its vacuum step lies 0.26 ± 0.05 V from that of the stack with no layer, for an unknown cause. So the zero of these shifts is unsure by about that much, and those from the blank were mostly more negative than the measured ones. This layer's mean shift is negative from the blank and positive from the stack with no layer, so the calculation doesn't show which way it moves a threshold.", "threshold_shift_of_all_cells_V": {"mean": -0.135, "standard_error": 0.071, "cells": 128, "mean_from_the_stack_with_no_layer": 0.13}, "r2SCAN": {"vacuum_step_hafnia_less_silica_eV": -1.115, "slab_gap_eV": 4.501, "highest_filled_state_shares": {"O": 0.95, "Si": 0.0, "Hf": 0.05, "Tm": 0.0, "Zr": 0.0}, "lowest_empty_state_shares": {"O": 0.39, "Si": 0.01, "Hf": 0.33, "Tm": 0.01, "Zr": 0.25}, "threshold_shift_V": -0.254, "largest_force_left_eV_per_angstrom": 0.595, "dopants": {"Tm": {"effective_coordination_number": 5.14, "oxygen_bond_angstrom": 2.204, "share_of_its_oxygens_on_Si": 0.43, "share_of_its_oxygens_on_Hf": 0.57}, "Zr": {"effective_coordination_number": 4.94, "oxygen_bond_angstrom": 2.059, "share_of_its_oxygens_on_Si": 0.41, "share_of_its_oxygens_on_Hf": 0.53}}, "Si_O_Si_bridges": 40, "oxygens_on_one_Si": 16, "O_O_bonds": 0}, "structure_from_the_learned_potentials": {"cell_angstrom": [10.5, 10.5, 29.0], "elements": "O O Si O O O O Si Si O O Si O O O Si O O Si Si Si O O Si O O O Si O O Si Si O O O O O Si Si O O O Si Si O O Si O O Si O O O O O O O O O Si O Si Si O O O O Si Si O O Si Hf O O O Hf Hf O O O Hf O Hf O Hf Hf O O Hf Hf O O O O Hf O O O O Hf Hf O Hf Hf O O O O O O O O O Hf Hf Hf Hf O O O O O Hf O O Hf O O O O Hf O O O Hf Hf O O O Hf O O O O O O O O Tm Tm O O O Zr O O Zr Tm Tm O O O Zr Zr O", "tags": "1000101110101100011011011111001100111011010100010001010111100101000010001122121211112122222221222112121221121122111212221221111111121222112212211111111111111111111111", "positions_angstrom": [[9.519, 6.444, 9.408], [0.514, 7.755, 8.019], [7.578, 5.099, 6.057], [5.448, 2.96, 7.411], [0.738, 1.52, 13.125], [6.96, 9.418, 5.84], [7.84, 0.841, 10.561], [8.567, 2.131, 11.235], [3.082, 0.275, 9.605], [1.35, 4.02, 5.473], [4.015, 10.02, 13.091], [0.034, 3.964, 6.457], [1.846, 0.716, 10.623], [1.277, 9.49, 16.48], [3.249, 5.728, 5.703], [6.077, 6.374, 8.311], [7.47, 6.648, 5.483], [1.873, 7.045, 14.758], [1.146, 1.869, 11.513], [3.808, 7.034, 6.467], [3.033, 4.104, 12.511], [10.194, 2.305, 10.925], [5.039, 7.69, 5.638], [5.524, 4.721, 14.081], [1.018, 7.019, 12.242], [9.809, 7.392, 14.265], [4.632, 3.851, 12.9], [8.344, 7.376, 10.058], [6.71, 7.757, 7.744], [0.316, 5.029, 7.649], [8.015, 0.04, 9.181], [4.4, 9.109, 11.778], [4.504, 6.445, 7.841], [2.979, 3.756, 7.544], [9.647, 0.557, 14.948], [4.288, 10.125, 10.486], [7.729, 3.445, 10.961], [4.164, 3.02, 8.368], [0.813, 7.72, 13.711], [9.75, 3.205, 14.612], [4.05, 3.232, 5.22], [1.725, 6.243, 9.776], [5.555, 2.891, 5.805], [9.743, 1.762, 13.865], [9.461, 0.794, 8.651], [3.743, 1.508, 8.777], [9.966, 0.881, 7.122], [8.241, 8.932, 9.457], [0.534, 10.145, 6.809], [2.902, 4.169, 5.953], [2.411, 9.718, 8.548], [6.734, 6.44, 9.844], [6.595, 4.036, 5.293], [3.183, 5.51, 11.747], [0.008, 2.388, 6.845], [6.238, 3.622, 15.028], [8.432, 7.414, 11.636], [3.249, 8.017, 11.316], [1.15, 9.3, 13.674], [0.559, 6.25, 8.66], [9.084, 4.483, 5.891], [4.58, 10.112, 14.635], [1.488, 8.949, 7.463], [4.688, 3.874, 9.661], [8.576, 0.774, 6.311], [6.12, 1.372, 5.63], [6.996, 5.216, 7.592], [7.029, 0.372, 6.566], [2.263, 6.75, 11.25], [2.605, 8.134, 6.577], [6.599, 0.377, 8.19], [6.583, 7.89, 6.12], [1.934, 1.97, 18.21], [5.58, 7.235, 17.967], [6.452, 5.51, 23.772], [1.532, 0.262, 21.966], [4.535, 3.587, 19.559], [2.644, 9.009, 22.248], [3.672, 2.889, 17.806], [9.309, 3.76, 21.767], [5.509, 1.888, 19.782], [3.442, 6.971, 15.909], [7.652, 2.029, 16.416], [9.479, 3.892, 19.646], [4.009, 2.012, 23.736], [7.826, 0.06, 15.936], [0.057, 0.258, 23.353], [4.062, 0.262, 21.772], [9.258, 2.011, 23.727], [2.646, 2.011, 22.256], [7.893, 5.509, 22.244], [9.256, 5.514, 23.723], [6.453, 9.005, 23.772], [6.07, 0.259, 14.848], [1.2, 2.01, 23.78], [5.308, 0.256, 23.357], [4.06, 3.759, 21.772], [0.111, 8.961, 19.9], [3.05, 0.16, 18.191], [6.779, 3.757, 21.965], [4.215, 7.214, 19.619], [5.307, 7.257, 23.35], [2.139, 4.171, 13.829], [5.307, 3.758, 23.358], [7.895, 2.009, 22.25], [2.882, 2.042, 20.117], [5.421, 5.49, 19.836], [1.53, 3.76, 21.966], [2.933, 5.54, 19.998], [8.029, 9.017, 20.095], [9.307, 7.258, 21.761], [6.78, 0.258, 21.962], [0.195, 7.373, 17.874], [0.06, 5.636, 19.954], [4.346, 0.293, 19.711], [0.055, 3.76, 23.355], [6.76, 8.918, 18.375], [2.643, 5.511, 22.25], [1.199, 5.512, 23.774], [9.311, 0.263, 21.765], [8.148, 7.298, 18.116], [4.058, 7.257, 21.766], [6.452, 2.006, 23.776], [1.576, 9.149, 18.459], [8.059, 5.513, 20.091], [0.7, 3.541, 18.572], [9.335, 0.149, 19.602], [8.658, 2.018, 20.012], [4.624, 5.752, 14.908], [2.864, 8.921, 20.123], [4.364, 8.657, 15.335], [0.054, 7.259, 23.347], [8.531, 10.051, 17.787], [1.526, 7.26, 21.955], [4.01, 9.007, 23.722], [7.893, 9.008, 22.242], [6.837, 5.563, 18.363], [7.583, 5.838, 16.058], [6.777, 7.259, 21.955], [1.201, 9.006, 23.772], [9.492, 7.296, 19.673], [9.259, 9.01, 23.718], [4.008, 5.512, 23.727], [1.377, 2.121, 16.16], [5.9, 3.88, 17.89], [10.122, 5.201, 16.108], [7.845, 8.564, 15.468], [5.387, 9.036, 19.823], [5.98, 0.049, 17.516], [7.318, 7.559, 13.329], [5.419, 2.101, 16.619], [5.787, 8.424, 12.19], [6.545, 5.53, 13.092], [2.461, 5.135, 16.581], [1.536, 0.198, 15.056], [2.907, 7.456, 17.954], [8.502, 4.233, 17.948], [9.221, 7.087, 16.236], [6.068, 4.595, 11.042], [1.523, 5.646, 18.427], [8.536, 1.725, 12.827], [3.552, 0.719, 15.286], [2.298, 3.013, 11.568], [1.188, 4.051, 15.517], [8.246, 3.912, 15.953], [0.541, 0.572, 18.692]]}, "structure_after_r2SCAN": {"cell_angstrom": [10.5, 10.5, 29.0], "elements": "O O Si O O O O Si Si O O Si O O O Si O O Si Si Si O O Si O O O Si O O Si Si O O O O O Si Si O O O Si Si O O Si O O Si O O O O O O O O O Si O Si Si O O O O Si Si O O Si Hf O O O Hf Hf O O O Hf O Hf O Hf Hf O O Hf Hf O O O O Hf O O O O Hf Hf O Hf Hf O O O O O O O O O Hf Hf Hf Hf O O O O O Hf O O Hf O O O O Hf O O O Hf Hf O O O Hf O O O O O O O O Tm Tm O O O Zr O O Zr Tm Tm O O O Zr Zr O", "tags": "1000101110101100011011011111001100111011010100010001010111100101000010001122121211112122222221222112121221121122111212221221111111121222112212211111111111111111111111", "positions_angstrom": [[9.522, 6.436, 9.404], [0.514, 7.755, 8.019], [7.578, 5.099, 6.057], [5.448, 2.96, 7.411], [0.645, 1.523, 13.005], [6.96, 9.418, 5.84], [7.807, 0.806, 10.528], [8.514, 2.147, 11.097], [3.078, 0.273, 9.596], [1.35, 4.02, 5.473], [3.957, 9.895, 13.06], [0.034, 3.964, 6.457], [1.818, 0.694, 10.589], [0.731, 9.402, 16.324], [3.249, 5.728, 5.703], [6.077, 6.374, 8.311], [7.47, 6.648, 5.483], [1.821, 6.975, 14.691], [1.08, 1.87, 11.402], [3.808, 7.034, 6.467], [2.938, 4.071, 12.419], [10.136, 2.302, 10.803], [5.039, 7.69, 5.638], [5.364, 4.594, 14.006], [0.981, 6.934, 12.177], [9.779, 7.281, 14.208], [4.49, 3.7, 12.852], [8.339, 7.356, 10.049], [6.71, 7.757, 7.744], [0.316, 5.029, 7.649], [8.014, 0.014, 9.155], [4.354, 9.044, 11.721], [4.504, 6.445, 7.841], [2.979, 3.756, 7.544], [9.528, 0.55, 14.724], [4.279, 10.122, 10.48], [7.69, 3.44, 10.741], [4.164, 3.02, 8.368], [0.767, 7.635, 13.645], [9.605, 3.198, 14.505], [4.05, 3.232, 5.22], [1.738, 6.193, 9.743], [5.555, 2.891, 5.805], [9.653, 1.798, 13.698], [9.461, 0.794, 8.651], [3.743, 1.508, 8.777], [9.966, 0.881, 7.122], [8.253, 8.912, 9.442], [0.534, 10.145, 6.809], [2.902, 4.169, 5.953], [2.411, 9.718, 8.548], [6.726, 6.433, 9.831], [6.595, 4.036, 5.293], [3.202, 5.504, 11.728], [0.008, 2.388, 6.845], [6.066, 3.492, 14.956], [8.392, 7.372, 11.625], [3.187, 8.003, 11.212], [1.061, 9.219, 13.556], [0.559, 6.25, 8.66], [9.084, 4.483, 5.891], [4.426, 9.963, 14.624], [1.488, 8.949, 7.463], [4.62, 3.892, 9.643], [8.576, 0.774, 6.311], [6.12, 1.372, 5.63], [6.996, 5.216, 7.592], [7.029, 0.372, 6.566], [2.248, 6.709, 11.214], [2.605, 8.134, 6.577], [6.599, 0.377, 8.19], [6.583, 7.89, 6.12], [1.499, 1.836, 18.072], [5.051, 7.02, 17.712], [5.924, 5.383, 23.59], [1.005, 0.135, 21.784], [4.057, 3.424, 19.446], [2.116, 8.882, 22.066], [3.332, 2.599, 17.672], [8.782, 3.633, 21.586], [5.034, 1.801, 19.847], [3.346, 6.835, 15.93], [7.461, 1.904, 16.319], [9.023, 3.775, 19.471], [3.482, 1.885, 23.554], [7.778, 0.006, 15.696], [-0.471, 0.132, 23.171], [3.535, 0.136, 21.59], [8.73, 1.885, 23.546], [2.119, 1.885, 22.075], [7.366, 5.382, 22.062], [8.729, 5.388, 23.542], [5.925, 8.878, 23.591], [5.869, 0.208, 14.94], [0.673, 1.883, 23.598], [4.78, 0.129, 23.175], [3.532, 3.632, 21.591], [-0.416, 8.867, 19.76], [2.52, -0.0, 18.058], [6.251, 3.63, 21.783], [3.657, 7.067, 19.484], [4.779, 7.13, 23.168], [1.998, 4.14, 13.699], [4.78, 3.631, 23.176], [7.368, 1.882, 22.068], [2.384, 1.945, 19.941], [4.919, 5.382, 19.709], [1.002, 3.633, 21.785], [2.4, 5.428, 19.837], [7.504, 8.898, 19.88], [8.779, 7.132, 21.579], [6.252, 0.131, 21.781], [-0.272, 7.325, 17.768], [-0.441, 5.537, 19.748], [3.95, 0.152, 19.477], [-0.473, 3.633, 23.174], [6.243, 8.798, 18.19], [2.116, 5.384, 22.068], [0.672, 5.385, 23.592], [8.784, 0.136, 21.583], [7.637, 7.148, 17.878], [3.53, 7.13, 21.584], [5.924, 1.879, 23.594], [1.066, 9.043, 18.328], [7.561, 5.389, 19.933], [0.24, 3.395, 18.436], [8.833, 0.05, 19.435], [8.173, 1.914, 19.81], [4.473, 5.622, 14.84], [2.356, 8.779, 19.959], [4.337, 8.513, 15.331], [-0.473, 7.132, 23.166], [7.994, 9.943, 17.605], [0.999, 7.133, 21.774], [3.482, 8.881, 23.541], [7.366, 8.882, 22.06], [6.333, 5.422, 18.278], [7.511, 5.76, 15.499], [6.25, 7.132, 21.773], [0.674, 8.88, 23.591], [8.969, 7.184, 19.497], [8.731, 8.883, 23.536], [3.48, 5.385, 23.546], [1.145, 2.055, 15.98], [5.506, 3.709, 17.822], [10.035, 5.138, 16.148], [7.718, 8.535, 15.22], [4.894, 8.8, 19.655], [5.318, 0.039, 17.786], [7.204, 7.386, 13.298], [5.145, 1.938, 16.548], [5.716, 8.306, 12.111], [6.378, 5.38, 12.998], [2.312, 4.981, 16.546], [1.314, 0.089, 14.982], [2.42, 7.368, 17.791], [8.084, 4.242, 17.75], [8.986, 7.015, 16.063], [6.028, 4.582, 10.983], [1.008, 5.558, 18.178], [8.426, 1.814, 12.696], [3.344, 0.505, 15.287], [2.192, 3.048, 11.413], [1.048, 4.008, 15.386], [8.036, 3.816, 15.795], [0.017, 0.474, 18.497]]}, "notes_on_the_results": {"known_limit": "Where our DFT code holds a lanthanide's 4f shell in the core, it uses pslibrary's PAW files with an added f projector. That projector was set by agreement with VASP, so a repeat in VASP isn't wholly independent. "}, "run_times": ["melt and quench of 2 cells with the learned potential PET-MAD, 64 runs (166 atoms): 2,627 to 6,850 s each on 4 vCPUs (AMD EPYC, Intel Xeon).", "r²SCAN relaxation in our DFT code, 128 runs (166 atoms): 137 to 1,995 s each on 16 vCPUs (AMD EPYC, Intel Xeon).", "HSE06 single point in our DFT code, 4 runs (166 atoms): 693 to 1,357 s each on 16 vCPUs (AMD EPYC, Intel Xeon)."]}